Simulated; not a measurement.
{"subject": "3C-SiC with As on 6.25% of the Si sites (3.0×10²¹ cm⁻³)", "series": ["Dopants on 6.25% of the Si sites of 3C-SiC (3.0×10²¹ cm⁻³)", "As on Si in 3C-SiC"], "host": {"name": "3C-SiC", "space_group": "F-43m", "conventional_vectors_ang": {"a": [4.357, 0.0, 0.0], "b": [0.0, 0.0, 4.357], "c": [0.0, -4.357, 0.0]}, "about": "Its lattice was relaxed beforehand in our DFT code, with r²SCAN.", "conduction_edge_at": "X", "valence_edge_at": "Γ"}, "cell": {"about": "One neutral dopant in a periodic cell with the undoped lattice, so the dopants form an ordered array, all of them substitutional, with no pairs, clusters or compensating defects. It doesn't show whether so much can be dissolved, or how much of it would be active in a real sample. In particular, one neutral dopant can't form a negative DX centre by taking another's electron.", "formula": "Si15C16As", "nearest_dopants_apart_ang": 7.5, "vectors_ang": [[-4.357, 4.357, 4.357], [4.357, -4.357, 4.357], [4.357, 4.357, -4.357]]}, "structure": {"method": "r²SCAN in VASP 6.6.1 (our patched build), on a k-mesh of 4×4×4, shifted off Γ, with our own optimiser. PBEsol first relaxed 6 starts with no symmetry in a cell of 64 atoms: the dopant on its site, with its neighbours moved out or in, with a bond broken in either of two ways, and shaken. r²SCAN then relaxed the lowest few there, each with the symmetry that it nearly had, and the best once more with no symmetry and a bond stretched. The lowest, and up to three others that might be lower at this concentration, were then relaxed in this cell. A form with less symmetry is taken only if it's lower by about 0.03 eV. In r²SCAN, a dopant whose valence differs from the replaced atom's began with a moment, and unless one is given lost it, or was lower without it. A hybrid's own relaxation, which wasn't run, might trap a carrier that this leaves free.", "site": "Si site, beside 4 C", "point_group": "-43m", "keeps_the_site's_symmetry": true, "dopant's_move_ang": 0.0, "bonds_ang": ["C 1.930", "C 1.930", "C 1.930", "C 1.930"], "the_replaced_atom's_bonds_ang": ["C 1.887", "C 1.887", "C 1.887", "C 1.887"], "atoms_near_the_dopant_ang": ["As 0.000 0.000 0.000", "C 1.114 -1.114 -1.114", "C -1.114 -1.114 1.114", "C -1.114 1.114 -1.114", "C 1.114 1.114 1.114", "Si 0.013 -2.194 2.194", "Si 0.013 2.194 -2.194", "Si -2.194 0.013 2.194", "Si 2.194 2.194 -0.012", "Si 2.194 -0.012 2.194", "Si -2.194 2.194 0.013", "Si -0.012 2.194 2.194", "Si -0.012 -2.194 -2.194", "Si 2.194 0.013 -2.194", "Si 2.194 -2.194 0.013", "Si -2.194 -0.012 -2.194", "Si -2.194 -2.194 -0.012", "C 1.088 -3.267 1.088", "C -3.267 -1.088 -1.088", "C 1.088 1.088 -3.267", "C 3.267 1.088 -1.088", "C 3.267 -1.088 1.088", "C 1.088 3.267 -1.088", "C 1.088 -1.088 3.267", "C -3.267 1.088 1.088", "C -1.088 3.267 1.088", "C -1.088 1.088 3.267", "C -1.088 -1.088 -3.267", "C -1.088 -3.267 -1.088"]}, "lattice_strain": {"method": "r²SCAN in VASP 6.6.1 (our patched build): the doped cell's stress, less the undoped cell's and corrected for the plane waves' cutoff and the forces left on its atoms, over the host's stiffness. This is the strain that would free the cell, to first order, averaged over the dopant's orientations. It includes the free carriers' own effect. The bands below are at the undoped lattice, and the gap's further change is the undoped host's under this strain, in r²SCAN.", "known_error": "Against measured lattices, for 17 dopants in Si, Ge, diamond, GaAs, GaSb and two oxides, the median error in the strain over the dopants' density was 0.25 Å³, or 9%, with every sign right, which passed our check. In those oxides, Nb's in SrTiO₃ was 1% too large, and Sn's in In₂O₃ 37% too small. It has no layered host.", "mean_linear_strain_percent": 0.209, "linear_strain_over_the_dopants'_density_ang3": 0.69, "gap's_further_change_eV": 0.004}, "bands": {"method": "Each method is a self-consistent run in VASP 6.6.1 (our patched build) on the structure above, with a Gaussian smearing of 0.08 eV and no spin–orbit coupling. Our own script unfolds its orbitals by projecting them on the host's Bloch states. A doped cell's band edge is where most of the weight of the host's edge state has gone, so the dopant's own states may lie in the gap beyond it. Where the dopant splits degenerate states, an edge or valley is the mean of those that fold onto one k-point of the cell. Changes are from the same cell with no dopant, and an edge's own shift is against the mean potential at the cores of the host's atoms beyond the dopant's neighbours. A share on an atom is that of the weight within all the atoms' spheres. Carriers count as free where over half of their orbital (or 35%, if that gives a whole number of them) lies on the host's few states nearest the edge, or nearly all on its nearest dozen, and the edge itself holds some. Two filled orbitals that share one such state evenly count as one. The plane waves reach 430 eV, with the PAW files As_GW, C_GW and Si_GW. The undoped host's Fermi surface for that many carriers comes from fine k-meshes of its primitive cell, in the same method, at 0 K, and gives the rigid bands' values. The unfolded band's shift and slope at 2 pairs of k-points then give the values with the dopant, and those with the same carriers in a uniform background in its place. Those points lie away from the array's Bragg planes, on HSE06's surface for the nearest of 0.5, 1, 2 or 3 carriers in the cell. An ordered array also slows an orbital just by mixing in the host's states that it folds nearby, as a random alloy wouldn't. So the slope is divided by that which the same mixture of up to 14 of the nearest would have in the rigid bands. The Fermi level and the edges keep the array's repulsion between those states, except among nearly level ones, whose mean is taken. The optical mass is ne²/ε₀ωp², with ωp unscreened, so a measured plasma edge lies lower by about √ε∞. It has no enhancement by phonons. None of these functionals has the carriers' dynamical screening, which narrows a real doped crystal's gap, and only the hybrid has part of their exchange.", "known_error": "The masses missed our check against measured plasma energies: for 10 pairs of host and dopant, HSE06's median error was 32%, and the meta-GGAs' 19 to 34%. In HSE06, Mo in In₂O₃ got no mass, and counts as a miss. P in Ge was within 1%, Sn in In₂O₃ about 10% too light, C in GaAs 45% too heavy, and Nb in SrTiO₃ 65% too light. Two labs' masses for Al in ZnO themselves differ by a factor of 1.8. The rise of the absorption edge, or of the Fermi level over the valence edge, missed our check: for 10 donors in oxides and GaN, HSE06's was always above the measured one, by a median of 0.24 eV, or 82%, and the meta-GGAs' by 0.23 to 0.29 eV. It had the right order in 39 of the 41 pairs of one lab's samples that differ by over 0.05 eV. The gap's narrowing by carriers missed our check: for Si in β-Ga₂O₃ and Zn in GaAs, HSE06 gave only about 12% of that inferred from measurements, and the meta-GGAs about 5%. In our tests on F in ZnO and Al in Si, a cutoff of 620 eV with finer grids moved the meta-GGAs' change of gap, Fermi level and mass by at most 1%. For Al in 54 atoms of Si, a finer k-mesh moved HSE06's by 3%, 1% and under 1%. The array's shape matters. For 147 dopants in two shapes of cell, scaled to one concentration, r²SCAN's change of gap differed by a median of 0.012 eV (28% of it), and for one in ten by over 0.04 eV, or more than its own size. Between two shapes of cell, for 120 donors and acceptors in r²SCAN, the dopant's effect on the Fermi level differed by a median of 0.006 eV (2% of its depth), and for one in ten by over 0.04 eV (9%). Its effect on the mass differed by under 4% of the mass for nine in ten.", "HSE06, a screened hybrid": {"k_mesh": "3×3×3, through Γ", "spin": "It was run without spin.", "outcome": "Each dopant gives 1 free electron to the host's conduction band, or 3.0×10²¹ cm⁻³.", "undoped_gap_eV": 2.223, "gap_change_eV": -0.074, "conduction_edge": {"shift_eV": -0.177, "weight_kept_percent": 99, "on_the_dopant_percent": 6.4}, "valence_edge": {"shift_eV": -0.103, "weight_kept_percent": 99, "on_the_dopant_percent": 1.4}, "free_electrons": {"with_the_dopant": {"fermi_level_above_the_conduction_edge_eV": 0.981, "fermi_level_above_the_valence_edge_eV": 3.13, "optical_mass_in_electron_masses": 0.404, "unscreened_plasma_energy_eV": 3.21}, "undoped_in_a_uniform_background": {"gap_change_eV": -0.108, "fermi_level_above_the_conduction_edge_eV": 1.017, "optical_mass_in_electron_masses": 0.391, "unscreened_plasma_energy_eV": 3.26}, "undoped_with_rigid_bands": {"fermi_level_above_the_conduction_edge_eV": 0.983, "optical_mass_in_electron_masses": 0.402, "unscreened_plasma_energy_eV": 3.22, "states_at_the_fermi_level_per_eV_cm3": 5.4e+21}}, "band_at_the_fermi_surface": {"slope_over_the_undoped_band's": 0.99, "at_each_pair_of_k_points": [0.99, 1.0], "with_only_the_seven_nearest_put_down_to_the_array": 0.99, "with_the_array's_own_slowing": 0.99, "weight_kept_percent": 99, "on_the_dopant_percent": 7.8, "mostly_in_its_shell": "p", "on_the_replaced_atom_when_undoped_percent": 4.7}}, "r²SCAN, a meta-GGA": {"k_mesh": "6×6×6, shifted off Γ", "spin": "It was run without spin.", "outcome": "Each dopant gives 1 free electron to the host's conduction band, or 3.0×10²¹ cm⁻³.", "undoped_gap_eV": 1.72, "gap_change_eV": 0.002, "conduction_edge": {"shift_eV": -0.102, "weight_kept_percent": 99, "on_the_dopant_percent": 6.7}, "valence_edge": {"shift_eV": -0.104, "weight_kept_percent": 99, "on_the_dopant_percent": 1.2}, "free_electrons": {"with_the_dopant": {"fermi_level_above_the_conduction_edge_eV": 0.925, "fermi_level_above_the_valence_edge_eV": 2.647, "optical_mass_in_electron_masses": 0.425, "unscreened_plasma_energy_eV": 3.13}, "undoped_in_a_uniform_background": {"gap_change_eV": -0.027, "fermi_level_above_the_conduction_edge_eV": 0.963, "optical_mass_in_electron_masses": 0.411, "unscreened_plasma_energy_eV": 3.18}, "undoped_with_rigid_bands": {"fermi_level_above_the_conduction_edge_eV": 0.96, "optical_mass_in_electron_masses": 0.412, "unscreened_plasma_energy_eV": 3.18, "states_at_the_fermi_level_per_eV_cm3": 5.6e+21}, "rigid_bands'_change_with_spin_orbit_coupling": {"fermi_level's_depth_eV": 0.0, "optical_mass_percent": 0}}, "band_at_the_fermi_surface": {"slope_over_the_undoped_band's": 0.97, "at_each_pair_of_k_points": [0.96, 0.98], "with_only_the_seven_nearest_put_down_to_the_array": 0.97, "with_the_array's_own_slowing": 0.97, "weight_kept_percent": 99, "on_the_dopant_percent": 8.2, "mostly_in_its_shell": "p", "on_the_replaced_atom_when_undoped_percent": 4.7}}, "TASK, a meta-GGA made for band gaps": {"k_mesh": "6×6×6, shifted off Γ", "spin": "It was run without spin.", "outcome": "Each dopant gives 1 free electron to the host's conduction band, or 3.0×10²¹ cm⁻³.", "undoped_gap_eV": 1.99, "gap_change_eV": -0.051, "conduction_edge": {"shift_eV": -0.157, "weight_kept_percent": 99, "on_the_dopant_percent": 6.9}, "valence_edge": {"shift_eV": -0.105, "weight_kept_percent": 99, "on_the_dopant_percent": 1.3}, "free_electrons": {"with_the_dopant": {"fermi_level_above_the_conduction_edge_eV": 0.998, "fermi_level_above_the_valence_edge_eV": 2.937, "optical_mass_in_electron_masses": 0.395, "unscreened_plasma_energy_eV": 3.25}, "undoped_in_a_uniform_background": {"gap_change_eV": -0.087, "fermi_level_above_the_conduction_edge_eV": 1.04, "optical_mass_in_electron_masses": 0.381, "unscreened_plasma_energy_eV": 3.31}, "undoped_with_rigid_bands": {"fermi_level_above_the_conduction_edge_eV": 1.031, "optical_mass_in_electron_masses": 0.385, "unscreened_plasma_energy_eV": 3.29, "states_at_the_fermi_level_per_eV_cm3": 5.2e+21}}, "band_at_the_fermi_surface": {"slope_over_the_undoped_band's": 0.97, "at_each_pair_of_k_points": [0.96, 0.98], "with_only_the_seven_nearest_put_down_to_the_array": 0.97, "with_the_array's_own_slowing": 0.97, "weight_kept_percent": 99, "on_the_dopant_percent": 8.5, "mostly_in_its_shell": "p", "on_the_replaced_atom_when_undoped_percent": 4.7}}, "LAK, a meta-GGA made for gaps and bonding": {"k_mesh": "6×6×6, shifted off Γ", "spin": "It was run without spin.", "outcome": "Each dopant gives 1 free electron to the host's conduction band, or 3.0×10²¹ cm⁻³.", "undoped_gap_eV": 2.134, "gap_change_eV": -0.063, "conduction_edge": {"shift_eV": -0.166, "weight_kept_percent": 99, "on_the_dopant_percent": 6.9}, "valence_edge": {"shift_eV": -0.103, "weight_kept_percent": 99, "on_the_dopant_percent": 1.3}, "free_electrons": {"with_the_dopant": {"fermi_level_above_the_conduction_edge_eV": 0.914, "fermi_level_above_the_valence_edge_eV": 2.984, "optical_mass_in_electron_masses": 0.428, "unscreened_plasma_energy_eV": 3.12}, "undoped_in_a_uniform_background": {"gap_change_eV": -0.103, "fermi_level_above_the_conduction_edge_eV": 0.952, "optical_mass_in_electron_masses": 0.413, "unscreened_plasma_energy_eV": 3.18}, "undoped_with_rigid_bands": {"fermi_level_above_the_conduction_edge_eV": 0.94, "optical_mass_in_electron_masses": 0.418, "unscreened_plasma_energy_eV": 3.16, "states_at_the_fermi_level_per_eV_cm3": 5.6e+21}}, "band_at_the_fermi_surface": {"slope_over_the_undoped_band's": 0.98, "at_each_pair_of_k_points": [0.97, 0.99], "with_only_the_seven_nearest_put_down_to_the_array": 0.98, "with_the_array's_own_slowing": 0.98, "weight_kept_percent": 99, "on_the_dopant_percent": 8.4, "mostly_in_its_shell": "p", "on_the_replaced_atom_when_undoped_percent": 4.8}}, "agreement": "The methods agree on the number of free carriers. At the undoped lattice the gap narrows in HSE06, TASK and LAK, and changes by no more than 0.01 eV in r²SCAN. Against the rigid bands', the optical mass changes by no more than 8% in HSE06, r²SCAN, TASK and LAK."}, "run_times": ["PBEsol relaxation of a doped cell in VASP, 6 runs (64 atoms): 92 to 232 s each on 8 vCPUs (AMD EPYC).", "r²SCAN relaxation of a doped cell in VASP (64 atoms): 415 s on 16 vCPUs (AMD EPYC).", "r²SCAN relaxation of a doped cell in VASP (64 atoms): 984 s on 32 vCPUs (AMD EPYC).", "r²SCAN relaxation of a doped cell in VASP (32 atoms): 283 s on 8 vCPUs (AMD EPYC).", "r²SCAN bands of the doped cell in VASP (32 atoms): 192 s on 8 vCPUs (AMD EPYC).", "r²SCAN stress of the doped cell in VASP (32 atoms): 230 s on 8 vCPUs (AMD EPYC).", "r²SCAN stress of the undoped cell in VASP (32 atoms): 257 s on 8 vCPUs (AMD EPYC).", "r²SCAN bands of the undoped cell in VASP (32 atoms): 164 s on 16 vCPUs (AMD EPYC).", "r²SCAN bands of the undoped cell with carriers in a uniform background in VASP (32 atoms): 321 s on 8 vCPUs (AMD EPYC).", "TASK bands of the doped cell in VASP (32 atoms): 187 s on 8 vCPUs (Intel Xeon).", "TASK bands of the undoped cell in VASP (32 atoms): 177 s on 16 vCPUs (AMD EPYC).", "TASK bands of the undoped cell with carriers in a uniform background in VASP (32 atoms): 172 s on 8 vCPUs (AMD EPYC).", "LAK bands of the doped cell in VASP (32 atoms): 328 s on 8 vCPUs (AMD EPYC).", "LAK bands of the undoped cell in VASP (32 atoms): 144 s on 16 vCPUs (AMD EPYC).", "LAK bands of the undoped cell with carriers in a uniform background in VASP (32 atoms): 347 s on 8 vCPUs (AMD EPYC).", "HSE06 bands of the doped cell in VASP (32 atoms): 456 s on 32 vCPUs (AMD EPYC).", "HSE06 bands of the undoped cell in VASP (32 atoms): 540 s on 32 vCPUs (Intel Xeon).", "HSE06 bands of the undoped cell with carriers in a uniform background in VASP (32 atoms): 483 s on 32 vCPUs (AMD EPYC)."]}